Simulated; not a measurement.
{"formula": "ScZr2Bi", "space_group": "Cmcm", "property": "relaxed structure and formation energy", "method": {"name": "r²SCAN", "program": "dft", "known_error": "On compounds other than oxides and halides in our tests, it missed measured formation enthalpies by 0.06 eV per atom and volumes by 1.6% on average."}, "notes": ["A learned potential took the relaxation's first steps, and DFT finished it. No distortion of lower symmetry was looked for, except any that an order of spins or orbitals brings, so the crystal may be unstable against one.", "The values with spin–orbit coupling rest on a further run, with no atom moved. All the others leave it out. In our tests on four compounds of Pb, formation energies lay 0.12 eV per atom below measured enthalpies on average without the coupling, and 0.03 below with it.", "The hull is built from a list of measured and predicted phases of these elements, in the same method. Most of those were relaxed by a learned potential and then loosely by DFT, which in a few left the potential's cell as it was.", "In our tests the cohesive energies of 22 transition metals missed by 0.4 eV per atom on average, and a compound carries its elements' errors in proportion.", "Without spin–orbit coupling, which lowers free atoms of Tl, Pb, Bi and Po, the cohesive energy is too high.", "The states at the Fermi level are averaged over about 0.1 eV.", "A label such as Zr1 counts that element's sites, in the structure's order.", "Our list of phases has no other structure of this formula, so none was compared.", "This is the lowest state found from eight collinear starts."], "structure": {"cell": {"a": 4.31, "b": 20.959, "c": 4.32}, "sites": [["Sc", "4c", 0, 0.1894, 0.25], ["Zr", "4c", 0, 0.5547, 0.25], ["Zr", "4c", 0, 0.9445, 0.25], ["Bi", "4c", 0, 0.3314, 0.25]], "relaxed_in": "r²SCAN", "before_relaxation": {"source": "a calculated one from the Alexandria database", "space_group": "Cmcm", "cell": {"a": 4.316, "b": 21.001, "c": 4.332}, "sites": [["Sc", "4c", 0, 0.1891, 0.25], ["Zr", "4c", 0, 0.5551, 0.25], ["Zr", "4c", 0, 0.9447, 0.25], ["Bi", "4c", 0, 0.3312, 0.25]]}}, "values": {"formation_energy_eV_per_atom": -0.455, "energy_above_hull_meV_per_atom": 0, "cohesive_energy_eV_per_atom": 4.88, "band_gap_eV": 0.0, "states_at_fermi_level_per_eV_per_atom": 0.92, "unenhanced_sommerfeld_coefficient_mJ_per_K2_per_mol_of_atoms": 2.16, "density_g_per_cm3": 7.43, "volume_Å3_per_atom": 24.39, "magnetic_order": "none", "formation_energy_with_spin_orbit_eV_per_atom": -0.431, "band_gap_with_spin_orbit_eV": 0.0, "states_at_fermi_level_with_spin_orbit_per_eV_per_atom": 0.92, "dimensions_of_bonding": 3, "is_polar": false, "nearest_neighbours_Å": {"Sc–Bi": 2.98, "Zr–Zr": 3.05}, "neighbours": {"Sc": "5 Bi (1 at 2.98 and 4 at 3.08 Å) and 4 Zr (2 at 3.54 and 2 at 3.55 Å)", "Zr1": "8 Zr (4 at 3.05, 2 at 3.15 and 2 at 3.16 Å), 2 Bi at 3.22 Å and 2 Sc at 3.55 Å [cuboctahedron]", "Zr2": "8 Zr (4 at 3.05, 2 at 3.16 and 2 at 3.18 Å), 2 Bi at 3.20 Å and 2 Sc at 3.54 Å [cuboctahedron]", "Bi": "5 Sc (1 at 2.98 and 4 at 3.08 Å) and 4 Zr (2 at 3.20 and 2 at 3.22 Å)"}, "shortest_distances_of_other_pairs_Å": {"Sc–Sc": 3.97}, "lowest_mixture_of_other_formulas": [{"formula": "ScZrBi", "space_group": "I4/mmm", "share_of_atoms": 0.75, "formation_energy_eV_per_atom": -0.573, "structure_is_from": "OQMD"}, {"formula": "Zr", "share_of_atoms": 0.25}], "energy_above_that_mixture_meV_per_atom": -25}, "notes_on_the_results": {"notes": ["The formation energy is relative to hcp Sc (ferromagnetic in r²SCAN, unlike the real metal; the moments lower it by about 40 meV per atom), ω-Zr (lower in r²SCAN than its usual form) and rhombohedral Bi.", "The relaxed crystal is itself among the listed phases, one from Alexandria."]}, "run_times": {"relaxation_and_ground_state": ["The learned potential PET-MAD, first guess at the structure, which DFT may not use (8 atoms): 12 s on 4 vCPUs (AMD EPYC).", "r²SCAN single point, 14 runs (8 atoms): from 16 s (288 k-points, light settings) to 4.0 min (160 k-points, spin-polarised, light settings) on 4 vCPUs, summing to 21 min.", "r²SCAN single point, 8 runs (spin-polarised): from 31 s (16 atoms, 80 k-points, light settings) to 3.0 min (16 atoms, 144 k-points, light settings) on 16 vCPUs, summing to 9.3 min.", "r²SCAN relaxation (8 atoms, 243 k-points, 6 steps): 40 s on 16 vCPUs (AMD EPYC).", "r²SCAN single point with band energies (8 atoms, 270 k-points, bands at 238 k-points): 14 s on 16 vCPUs (Intel Xeon).", "r²SCAN single point with density of states (8 atoms, 100 k-points, 800-point k-mesh for the density of states): 41 s on 4 vCPUs (AMD EPYC).", "r²SCAN+SOC single point with density of states (8 atoms, 100 k-points, 800-point k-mesh for the density of states): 2.1 min on 16 vCPUs (AMD EPYC).", "Together these used 4.8 vCPU-hours."]}}